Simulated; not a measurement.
{"step": "CHC* → C2* + H*", "face": "Mo(110)", "about": "Part of a network of reactions for the thermal atomic layer deposition of Mo on itself. The slab was cut from the crystal at rev-vdW-DF2's lattice (a = 3.149 Å), and is 6.7 Å thick, with its lowest 50% of atoms held. In rev-vdW-DF2's tests of this slab with Cl, CO and an adatom, a finer k-mesh than the energies' moved an energy of adsorption by up to 0.03 eV (1.5%), a wider cell (where the site was the same) by 0.02 eV (0.8%), and more held layers by 0.02 eV (0.9%), where the percentages are of those energies' mean size. ", "method": "Plane-wave PAW DFT in our DFT code. rev-vdW-DF2 made the structures and vibrations, from starts that learned potentials proposed, and r²SCAN+rVV10, optB88-vdW and RPBE are single points on those structures. optB88-vdW is close kin to rev-vdW-DF2, so their agreement shows little, and RPBE has no dispersion, so it binds large fragments too weakly. A star marks what is adsorbed. Each fragment is alone in its cell on a clean face, where a film that grows is crowded and rough. Energies are electronic, with no zero-point energy unless they say so. The slab is Mo64, with its lowest 32 atoms held, in a cell of 1.12 nm² by 22.5 Å, with a dipole correction. Its k-mesh is 2×2 shifted for structures and 3×3 for energies, which are extrapolated from a Gaussian smearing of 0.2 eV. Each energy had a search for lower electronic states. rev-vdW-DF2's also tested for a magnet, and the other methods have spin only where it found one. Wavenumbers are with the slab held still, so by the reduced mass the stretch of a bond to one of its atoms is too low, by up to about half where that atom is much the lighter. Reactants and products are each at their lowest found, and apart, from runs that aren't among those timed here. Atoms count as bonded within 1.22 times the sum of their covalent radii plus 0.1 Å, and hollows of different stacking aren't told apart.", "search": "The learned potential PET-MAD began 18 scans and 40 guesses with the bonds half made, and refined the lowest, which it also tried at 24 other places. DFT tried 2 of the lowest paths, and a lower one may exist. Moves between sites and conformers are taken to be faster than the step. One calculator jumped between all these structures, which is the likely cause of any warning on its trajectory's energy.", "known_errors": ["Against 15 barriers of small molecules on Ru, Rh, Ir and NiAl, derived from measurements (three are those of functionals that match molecular beams, one of them RPBE), the mean absolute error was 0.41 eV (46% of the mean size) in rev-vdW-DF2, 0.50 (55%) in r²SCAN+rVV10, 0.35 (39%) in optB88-vdW and 0.16 (18%) in RPBE. On average rev-vdW-DF2 put the 7 from the gas 0.56 eV (77%) too low, the 5 splittings on the surface 0.29 eV (31%) too low and the 3 recombinations 0.28 eV (22%) too high. In rev-vdW-DF2, 29 differences between them of over 0.2 eV (0.87 on average) were 58% off, and 86% had the right sign. So rev-vdW-DF2 missed our pass mark (0.2 eV and 25%, with differences under 50% off and 85% right in sign). RPBE met it. Trends between faces are barely tested. No measured case had a halogen, a precursor or a large ligand, or was on Mo or a silicide.", "A random 162 steps were searched again on PET-MAD alone, about three times as hard and from another seed. In rev-vdW-DF2 its top was over 0.1 eV lower (about 14% of a typical barrier) in 24, and that much higher in 11. Only 10 of the lower ones were converged saddles that lead to the products, and those were at most 0.5 eV lower.", "As a test of the program alone, VASP made r²SCAN+rVV10 single points on the same structures for 1099 steps of smaller fragments without spin. Its barriers differed from our DFT code's by a mean 0.004 eV (0.6% of their mean size), and by at most 0.03."], "outcome": "The top is a saddle that was converged on DFT's forces, with a negative curvature along its mode. DFT relaxations from its two sides gave the structures before and after it. Those could stop at 0.05 eV/Å, so either may be a shelf and no true minimum.", "top_above_the_reactants_eV": {"rev-vdW-DF2": 1.0, "r²SCAN+rVV10": 1.02, "optB88-vdW": 1.05, "RPBE": 1.05, "range": "0.05 eV, 5% of their mean size (0.05 eV without RPBE)"}, "reaction_energy_eV": {"rev-vdW-DF2": -0.15, "r²SCAN+rVV10": -0.21, "optB88-vdW": -0.14, "RPBE": -0.1, "range": "0.11 eV, 73% of their mean size (0.07 eV without RPBE)", "signs": "agree"}, "rates": {"about": "By transition-state theory, at kT/h over the highest in free energy of the top and the two sides, with no tunnelling, diffusion or count of equivalent paths. Where two fragments meet, a constant is per site, and is to be multiplied by both coverages. The adsorbate's atoms vibrate harmonically on a rigid slab, with imaginary modes and those under 50 cm⁻¹ raised to that, which understates the entropy of what is loosely bound.", "°C": [200, 300, 400], "forward": {"rev-vdW-DF2_zero_point_change_to_the_top_eV": -0.15, "rev-vdW-DF2_prefactor_over_the_top_at_300_°C_per_s": "9.6e+12", "log10_rate_constant_per_s": {"rev-vdW-DF2": [3.8, 5.5, 6.6], "r²SCAN+rVV10": [3.6, 5.3, 6.5], "optB88-vdW": [3.3, 5.1, 6.3], "RPBE": [3.3, 5.0, 6.3], "range": [0.5, 0.5, 0.3], "range_without_RPBE": [0.5, 0.4, 0.3]}}, "backward": {"rev-vdW-DF2_zero_point_change_to_the_top_eV": -0.05, "rev-vdW-DF2_prefactor_over_the_top_at_300_°C_per_s": "1.2e+13", "log10_rate_constant_per_s": {"rev-vdW-DF2": [1.3, 3.4, 4.9], "r²SCAN+rVV10": [0.4, 2.6, 4.2], "optB88-vdW": [0.9, 3.0, 4.6], "RPBE": [1.3, 3.4, 4.9], "range": [0.9, 0.8, 0.7], "range_without_RPBE": [0.9, 0.8, 0.7]}}}, "in_rev-vdW-DF2": {"apart": {"CHC*": "C to 3 Mo (×2)", "C2*": "C to 3 Mo (×2)", "H*": "H to 3 Mo"}, "along_the_path": {"before": {"eV_against_the_top_on_the_structures_mesh": -1.07, "parting_C2–H3_Å": 1.1, "bonded": "C to 3 Mo (×2)"}, "top": {"eV_against_the_top_on_the_structures_mesh": 0.0, "parting_C2–H3_Å": 1.39, "bonded": "C to 3 Mo (×2); H to 2 Mo"}, "after": {"eV_against_the_top_on_the_structures_mesh": -0.62, "parting_C2–H3_Å": 2.25, "bonded": "C to 3 Mo (×2); H to 3 Mo"}}, "at_the_top": {"bonds_to_the_slab_Å": {"C1–Mo(s)": [2.06, 2.21, 2.22], "C2–Mo(s)": [2.11, 2.23, 2.29], "H3–Mo(s)": [2.0, 2.05]}, "own_bonds_Å": {"C1–C2": 1.36, "C2–H3": 1.39}, "bader_charge_e": -1.45, "bader_charges_e": {"C1": -0.71, "C2": -0.66, "H3": -0.09}, "work_function_eV": {"clean": 4.84, "with_it": 4.92}, "d_band_centre_of_the_bonded_atoms_when_clean_eV": -0.21, "largest_move_of_a_slab_atom_Å": 0.14, "wavenumbers_cm-1": "918i 363 390 418 450 507 918 1183 1298", "structure_Å": "C1 0.00 0.00 1.37; C2 1.12 -0.77 1.43; H3 1.03 -2.15 1.40; Mo(s) 1.50 0.94 0.04; Mo(s) -0.43 -1.70 0.02; Mo(s) -1.31 0.96 0.12; Mo(s) 2.48 -1.69 0.10"}}, "run_times": ["a search for a fragment's poses with the learned potential PET-MAD (67 atoms): 67 s on 16 vCPUs (AMD EPYC).", "a search for a step's saddles with the learned potential PET-MAD (67 atoms): 348 s on 16 vCPUs (AMD EPYC).", "rev-vdW-DF2 search for a saddle and its ends in our DFT code, with the learned potential PET-MAD choosing the steps (67 atoms): 400 s on 16 vCPUs (AMD EPYC).", "rev-vdW-DF2 relaxation of a slab in our DFT code (64 atoms): 29 s on 16 vCPUs (AMD EPYC).", "rev-vdW-DF2 single point on a slab in our DFT code, with a search for lower electronic states, 3 runs (64 to 67 atoms): 19 to 242 s each on 16 vCPUs (AMD EPYC).", "r²SCAN+rVV10 single point on a slab in our DFT code, with a search for lower electronic states, 2 runs (64 to 67 atoms): 123 to 142 s each on 16 vCPUs (AMD EPYC).", "optB88-vdW single point on a slab in our DFT code, with a search for lower electronic states, 2 runs (64 to 67 atoms): 37 to 39 s each on 16 vCPUs (AMD EPYC).", "RPBE single point on a slab in our DFT code, with a search for lower electronic states, 2 runs (64 to 67 atoms): 32 to 33 s each on 16 vCPUs (AMD EPYC).", "rev-vdW-DF2 force constants of an adsorbate by finite differences in our DFT code (67 atoms): 256 s on 16 vCPUs (AMD EPYC)."]}